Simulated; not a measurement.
{"material": "amorphous Al₅₂Nb₂₅Ta₂₃ oxide", "family": "amorphous high-κ oxides", "design": {"base": "Al", "second": "Nb", "second_percent": 25, "third": "Ta", "third_percent": 23, "fourth": null, "fourth_percent": 0, "nitrogen": 0}, "nominal_atomic_percent": {"Al": 17.45, "Nb": 8.39, "O": 66.44, "Ta": 7.72}, "method": "One cell of this glass, which learned potentials quenched from the melt and DFT then relaxed. One cell's values scatter about the glass's. Springs kept the hot anions from pairing. So fast a quench leaves more disorder than a real glass has, and the composition may really crystallise or unmix. VASP then calculated the cells in r²SCAN+rVV10 at one k-point, without spin. A cell counts as relaxed if no force is over 0.15 eV/Å. A learned potential proposes how the ions follow a strain or a field, and directions in which it slides are pinned. That can leave one cell's modulus a fifth too high. The moduli are Voigt's averages, an upper bound. Neighbours are counted within 1.32 times the cation's usual distance to its three nearest anions, and their means are over the cations. The mean bond length averages each kind of bond's median. The formation energy is from the elements' crystals and molecules, whose runs had their own cutoff and k-meshes, with no correction. The electrons' responses are plain r²SCAN's. The spectrum is of independent electrons on a finer mesh, with the empty bands raised by HSE06's shift. Tauc's line is fitted where α is 30,000 to 200,000 per cm, and no gap is given where it ends well below the cells' lowest transitions. The index is at 633 nm, from ε∞ in a finite field, with that spectrum's dispersion.", "check_against_measurements": {"summary": "Against measurements on dense films and bulk glasses of oxides and oxynitrides, this method's mean error, and its root-mean-square error in a change, were: density 1% low and 5% (45 cases); Young's modulus 18% low and 21% (29 cases); index 1% high and 3% (34 cases); dielectric constant κ 3% low and 37% (76 cases); Tauc gap 13% low and 23% (31 cases, and 1 with no value). Over amorphous materials of all sorts, they were 1% high and 2% for 50 bond lengths, and 1% high and 13% for 53 coordination numbers. No formation energy or thermal conductivity was compared.", "properties": {"density": {"bar": "met", "least_change_taken_as_resolved": "12%"}, "Young's modulus": {"bar": "missed, with an error in a change of 21% (23% among films), against a bar of 11% and 64% for predicting no change", "least_change_taken_as_resolved": "26%"}, "refractive index": {"bar": "missed, with an error in a change of 4.1% among films, against a bar of 3.5% and 19% for predicting no change", "least_change_taken_as_resolved": "7%"}, "dielectric constant κ": {"bar": "missed, with an error in a change of 37% (45% among films), against a bar of 15% and 90% for predicting no change", "least_change_taken_as_resolved": "57%"}, "Tauc gap": {"bar": "missed, with an error in a change of 23%, against a bar of 9% and 39% for predicting no change", "least_change_taken_as_resolved": "26%"}, "mean bond length": {"bar": "missed, with an error in a change of 2.7% among films, against a bar of 2% and 22% for predicting no change", "least_change_taken_as_resolved": "4%"}, "mean coordination number": {"bar": "missed, with an error in a change of 13% (15% among films), against a bar of 10% and 69% for predicting no change", "least_change_taken_as_resolved": "17%"}}}, "atoms_in_the_cell": {"Al": 17, "Nb": 9, "O": 68, "Ta": 8}, "density_g_per_cm3": 4.823, "youngs_modulus_gpa": 116.314, "mean_coordination": 5.294, "mean_bond_length_angstrom": 1.91, "formation_energy_ev_per_atom": -3.054, "static_dielectric_constant": 14.06, "refractive_index": 1.935, "tauc_gap_ev": 4.378, "bulk_modulus_gpa": 94.696, "shear_modulus_gpa": 44.899, "electronic_dielectric_constant": 3.608, "hse06_gap_between_levels_at_gamma_ev": 4.329, "failures": [], "structure_from_the_learned_potential": {"cubic_cell_side_angstrom": 10.962, "positions_angstrom": {"Al": [[5.002, 0.493, 2.607], [3.382, 3.835, 3.222], [3.447, 5.7, 10.506], [7.961, 0.954, 1.837], [9.202, 10.692, 7.92], [0.829, 6.249, 0.314], [6.589, 2.944, 3.231], [9.57, 2.258, 3.369], [7.359, 10.404, 10.58], [2.292, 0.773, 4.426], [4.126, 2.783, 0.745], [0.914, 3.12, 1.225], [9.072, 7.729, 9.685], [8.053, 1.727, 9.364], [3.349, 2.891, 6.015], [2.664, 6.582, 2.581], [3.898, 0.208, 10.47]], "Nb": [[2.426, 10.36, 7.115], [5.364, 5.717, 4.291], [4.913, 3.161, 8.692], [0.865, 0.169, 10.144], [1.714, 5.346, 7.721], [1.588, 9.564, 1.809], [4.334, 9.156, 4.303], [9.969, 7.676, 3.028], [4.582, 7.656, 6.898]], "O": [[8.207, 2.787, 2.416], [5.404, 9.201, 5.769], [0.806, 1.723, 0.171], [2.776, 3.798, 7.525], [0.605, 6.905, 7.216], [8.354, 6.062, 9.252], [4.023, 0.265, 4.04], [3.788, 9.114, 7.788], [9.677, 3.455, 4.828], [8.119, 4.321, 6.975], [7.675, 8.602, 10.238], [7.831, 1.115, 0.092], [9.632, 8.876, 8.491], [8.949, 1.167, 4.866], [2.714, 9.686, 5.321], [2.656, 10.098, 0.289], [5.41, 10.075, 10.237], [10.201, 5.993, 3.95], [0.827, 9.582, 7.253], [4.188, 4.297, 4.959], [8.939, 3.205, 9.872], [0.531, 0.337, 4.722], [2.498, 6.305, 0.878], [4.167, 5.686, 2.793], [10.535, 0.441, 8.896], [0.2, 9.777, 0.256], [10.4, 6.778, 10.335], [8.717, 7.03, 6.764], [9.54, 0.607, 2.637], [5.794, 4.91, 8.342], [0.468, 7.25, 1.826], [7.821, 10.887, 8.964], [6.755, 2.672, 5.067], [1.003, 4.647, 5.942], [0.111, 4.544, 0.39], [2.528, 2.611, 4.336], [6.482, 2.436, 9.109], [6.014, 7.633, 0.904], [4.782, 2.446, 7.012], [1.871, 5.634, 9.626], [5.939, 7.577, 3.688], [8.455, 9.036, 3.637], [4.377, 4.251, 10.595], [6.168, 7.598, 8.256], [1.917, 0.123, 2.67], [2.555, 1.142, 6.3], [2.609, 3.336, 1.564], [6.053, 6.33, 6.087], [3.314, 6.4, 7.45], [10.55, 8.412, 4.886], [10.868, 4.504, 8.362], [6.556, 1.131, 2.901], [1.841, 5.179, 3.343], [0.102, 3.093, 2.804], [5.339, 9.687, 2.669], [6.717, 4.777, 3.604], [7.497, 10.082, 1.39], [4.379, 0.982, 1.069], [2.788, 8.344, 2.813], [4.915, 3.096, 2.456], [3.961, 1.957, 9.944], [4.189, 7.167, 9.966], [2.507, 0.106, 9.026], [3.862, 7.321, 5.117], [10.834, 9.45, 2.803], [8.508, 7.246, 1.922], [8.672, 1.626, 7.549], [9.36, 10.036, 6.283]], "Ta": [[10.234, 8.133, 6.759], [9.909, 10.467, 4.372], [0.31, 4.519, 4.28], [9.83, 4.764, 9.788], [7.002, 8.48, 2.373], [5.694, 8.18, 10.102], [8.31, 2.648, 5.994], [7.233, 5.849, 7.555]]}}, "structure_relaxed_by_dft": {"cubic_cell_side_angstrom": 10.966, "positions_angstrom": {"Al": [[4.998, 0.508, 2.612], [3.384, 3.841, 3.225], [3.46, 5.714, 10.506], [7.964, 0.956, 1.839], [9.199, 10.706, 7.927], [0.853, 6.257, 0.311], [6.591, 2.949, 3.234], [9.576, 2.251, 3.384], [7.35, 10.421, 10.589], [2.294, 0.755, 4.44], [4.124, 2.788, 0.743], [0.92, 3.119, 1.226], [9.082, 7.736, 9.71], [8.049, 1.738, 9.369], [3.351, 2.891, 6.021], [2.659, 6.584, 2.586], [3.894, 0.217, 10.477]], "Nb": [[2.436, 10.359, 7.125], [5.357, 5.722, 4.289], [4.912, 3.173, 8.695], [0.873, 0.164, 10.152], [1.695, 5.342, 7.737], [1.576, 9.545, 1.801], [4.327, 9.156, 4.288], [9.99, 7.671, 3.031], [4.577, 7.654, 6.887]], "O": [[8.214, 2.785, 2.424], [5.411, 9.19, 5.747], [0.818, 1.717, 0.182], [2.79, 3.81, 7.542], [0.574, 6.875, 7.204], [8.365, 6.084, 9.25], [4.028, 0.269, 4.045], [3.819, 9.142, 7.786], [9.689, 3.444, 4.839], [8.124, 4.337, 6.952], [7.679, 8.618, 10.239], [7.824, 1.131, 0.096], [9.635, 8.875, 8.501], [8.942, 1.166, 4.863], [2.717, 9.693, 5.316], [2.639, 10.104, 0.278], [5.412, 10.099, 10.254], [10.235, 5.985, 3.941], [0.847, 9.548, 7.251], [4.184, 4.293, 4.961], [8.939, 3.209, 9.883], [0.53, 0.333, 4.728], [2.523, 6.315, 0.88], [4.157, 5.667, 2.794], [10.55, 0.423, 8.896], [0.185, 9.781, 0.264], [10.402, 6.785, 10.373], [8.706, 7.042, 6.748], [9.543, 0.599, 2.64], [5.808, 4.922, 8.351], [0.521, 7.272, 1.839], [7.82, 10.899, 8.975], [6.747, 2.673, 5.065], [1.011, 4.626, 5.957], [0.135, 4.552, 0.409], [2.52, 2.608, 4.332], [6.483, 2.447, 9.112], [6.023, 7.644, 0.895], [4.785, 2.445, 7.017], [1.876, 5.659, 9.643], [5.919, 7.571, 3.665], [8.446, 9.032, 3.647], [4.379, 4.257, 10.596], [6.172, 7.604, 8.247], [1.93, 0.079, 2.682], [2.568, 1.143, 6.302], [2.613, 3.344, 1.565], [6.039, 6.331, 6.085], [3.294, 6.423, 7.46], [10.544, 8.422, 4.878], [10.882, 4.501, 8.403], [6.558, 1.133, 2.897], [1.842, 5.179, 3.345], [0.106, 3.069, 2.804], [5.352, 9.705, 2.675], [6.714, 4.777, 3.61], [7.507, 10.096, 1.391], [4.352, 0.983, 1.082], [2.816, 8.345, 2.814], [4.919, 3.095, 2.457], [3.963, 1.961, 9.95], [4.195, 7.18, 9.954], [2.514, 0.11, 9.026], [3.841, 7.317, 5.114], [10.827, 9.449, 2.797], [8.54, 7.272, 1.904], [8.674, 1.63, 7.557], [9.367, 10.046, 6.294]], "Ta": [[10.234, 8.145, 6.763], [9.902, 10.47, 4.374], [0.326, 4.49, 4.285], [9.825, 4.775, 9.828], [7.009, 8.494, 2.369], [5.7, 8.2, 10.09], [8.303, 2.647, 5.999], [7.245, 5.87, 7.554]]}}, "run_times": ["melt and quench on the learned potential PET-MAD-S 1.6 (with VASP's single points, to correct its pressure), 6 runs (101 to 102 atoms): 6,308 to 7,668 s each on 4 vCPUs (AMD EPYC).", "r²SCAN+rVV10 relaxation in VASP, 6 runs (101 to 102 atoms): 296 to 1,251 s each on 16 vCPUs (AMD EPYC, Intel Xeon).", "r²SCAN response to a field in VASP, 4 runs (101 to 102 atoms): 1,608 to 3,224 s each on 16 vCPUs (AMD EPYC).", "r²SCAN+rVV10 force constants in VASP, 4 runs (101 to 102 atoms): 556 to 885 s each on 16 vCPUs (AMD EPYC).", "r²SCAN+rVV10 elastic constants in VASP, 6 runs (101 to 102 atoms): 670 to 1,829 s each on 16 vCPUs (AMD EPYC, Intel Xeon).", "HSE06 levels in VASP, 4 runs (101 to 102 atoms): 201 to 316 s each on 16 vCPUs (AMD EPYC).", "r²SCAN optical spectrum in VASP, 4 runs (101 to 102 atoms): 441 to 820 s each on 16 vCPUs (AMD EPYC, Intel Xeon)."]}